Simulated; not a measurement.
{"formula": "MgCl2·H2O", "space_group": "Pnma", "property": "surface energy and band edges", "of": {"face": "(1 0 0)", "termination": "Cl, with H at 0.19 Å beneath it as cut"}, "method": {"name": "r²SCAN+rVV10 on a slab, with HSE06 for the band edges that are marked so", "program": "dft", "known_error": "In our tests on ten faces, ionisation energies were on average 0.4 eV off in HSE06 and 0.8 in r²SCAN, and up to 1.1 and 1.7 too low (MgO), and seven faces' affinities 0.3 and 0.4 eV off on average, and up to 0.9 and 1.2; the surface energy is untested."}, "notes": ["The band edges are the crystal's own, and leave out the face's states in the gap.", "Layers, chains or molecules can stay where the learned potential left them, with forces under the limit, so the outer atoms' moves are unsure.", "The cut breaks 4.9 Mg–Cl (2.54 Å) bonds per nm², besides 4.9 H–Cl (2.22 Å) contacts, for the two new faces together.", "The slab is bare and stoichiometric. A learned potential (PET-OMat) chose its cut and starting positions, from which r²SCAN+rVV10 relaxed it, with its middle held. A reconstruction may have been missed.", "The remaining notes are on the crystal's structure and ground state.", "The gap in r²SCAN+rVV10 is typically 20 to 30% too narrow, by our tests."], "caution": "Some of these results are doubtful; see the notes after them.", "values": {"surface_energy_J_per_m2": 0.36, "ionisation_energy_eV": 7.94, "electron_affinity_eV": 1.63, "ionisation_energy_hse06_eV": 8.52, "electron_affinity_hse06_eV": 1.45, "gap_at_face_eV": 5.68, "filled_surface_states_above_valence_top_eV": 0.34, "empty_surface_states_below_conduction_bottom_eV": 0.3, "tensile_surface_stress_averaged_over_directions_N_per_m": 0.2, "outer_atoms_move_out_from_slab_middle_A": {"Cl": 0.18}}, "structure": {"cell": {"a": 8.827, "b": 3.61, "c": 11.238}, "sites": [["Mg", "4c", 0.1839, 0.25, 0.0216], ["O", "4c", 0.3357, 0.25, 0.1531], ["H", "4c", 0.3106, 0.25, 0.2373], ["H", "4c", 0.4452, 0.25, 0.1447], ["Cl", "4c", 0.1873, 0.25, 0.4098], ["Cl", "4c", 0.4672, 0.25, 0.627]], "relaxed_in": "r²SCAN+rVV10", "starting_structure": "a measured one from the Crystallography Open Database", "slab": {"atoms": 72, "thickness_A": 26.5, "surface_cell": {"a": 3.61, "b": 11.24, "gamma": 90.0}}}, "ground_state": {"method": "r²SCAN+rVV10", "program": "dft", "energy_above_hull_meV_per_atom": 0, "magnetic_order": "none"}, "notes_on_the_results": {"notes": ["The gap is wider than any in our tests, so the band edges may be off by more than in those."]}, "run_times": {"this_property": ["The learned potential PET-OMat, first guess at the structure, which DFT may not use (24 atoms): 19 s on 4 vCPUs (Intel Xeon).", "The learned potential PET-OMat, screening and relaxations of candidate slabs, 3 runs (at most 128 atoms): from 3.1 min (1 face) to 12 min (13 faces) on 16 vCPUs (AMD EPYC), summing to 18 min.", "r²SCAN+rVV10 relaxation in a fixed cell, 6 runs (cell with vacuum): from 10 s (24 atoms, 10 k-points, 5 steps) to 43 s (120 atoms, 5 k-points, 6 steps) on 16 vCPUs (AMD EPYC), summing to 2.6 min.", "r²SCAN+rVV10 single point, 5 runs (24 atoms): from 12 s (36 k-points) to 24 s (18 k-points, cell with vacuum) on 4 vCPUs (AMD EPYC), summing to 82 s.", "r²SCAN+rVV10 single point, 7 runs (cell with vacuum): from 12 s (48 atoms, 8 k-points) to 30 s (120 atoms, 6 k-points) on 16 vCPUs (AMD EPYC), summing to 2.2 min.", "r²SCAN+rVV10 single point with band energies, 3 runs (cell with vacuum): from 37 s (72 atoms, 12 k-points, bands at 21 k-points) to 67 s (120 atoms, 6 k-points, bands at 15 k-points) on 16 vCPUs (AMD EPYC), summing to 2.4 min.", "r²SCAN+rVV10 single point with band energies, 2 runs (24 atoms, bands at 1 k-point): 11 s (20 k-points) and 12 s (24 k-points) on 4 vCPUs (AMD EPYC).", "HSE06 single point with band energies (24 atoms, 20 k-points, bands at 1 k-point): 14 s on 16 vCPUs (AMD EPYC).", "HSE06 single point, 3 runs (cell with vacuum): from 25 s (24 atoms, 8 k-points) to 2.1 min (72 atoms, 4 k-points) on 16 vCPUs (AMD EPYC), summing to 3.5 min.", "Together these used 7.9 vCPU-hours.", "These runs were for 3 cuts of its faces together."]}}